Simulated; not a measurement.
{"formula": "CdSiN2", "space_group": "I-42d", "property": "relaxed structure and formation energy", "method": {"name": "r²SCAN", "program": "dft", "known_error": "On compounds other than oxides and halides in our tests, it missed measured formation enthalpies by 0.06 eV per atom and volumes by 1.6% on average. Its competing phases and elements may have used one too. Put on one zero, their energies agreed within 0.13 meV per atom in nine of ten, but about one magnetic run in fifty ended in another state."}, "notes": ["A learned potential took the relaxation's first steps, and DFT finished it. No distortion of lower symmetry was looked for, except any that an order of spins or orbitals brings, so the crystal may be unstable against one.", "The hull is built from a list of measured and predicted phases of these elements, in the same method. Most of those were relaxed by a learned potential and then loosely by DFT, which in a few left the potential's cell as it was.", "The formation energy is relative to hcp Cd, diamond Si and N₂ molecules.", "The relaxed crystal is itself among the listed phases, one from the Materials Project.", "The gap in r²SCAN is typically 20 to 30% too narrow, by our tests."], "structure": {"cell": {"a": 4.801, "c": 8.165}, "sites": [["Cd", "4a", 0, 0, 0], ["Si", "4b", 0, 0, 0.5], ["N", "8d", 0.3429, 0.25, 0.125]], "relaxed_in": "r²SCAN", "before_relaxation": {"source": "a calculated one from the Alexandria database", "space_group": "I-42d", "cell": {"a": 4.838, "c": 8.275}, "sites": [["Cd", "4a", 0, 0, 0], ["Si", "4b", 0, 0, 0.5], ["N", "8d", 0.3441, 0.25, 0.125]]}}, "values": {"formation_energy_eV_per_atom": -0.727, "energy_above_hull_meV_per_atom": 23, "cohesive_energy_eV_per_atom": 4.56, "band_gap_eV": 2.18, "gap_is_direct": false, "least_direct_gap_eV": 2.72, "density_g_per_cm3": 5.95, "volume_Å3_per_atom": 11.76, "magnetic_order": "none", "dimensions_of_bonding": 3, "is_polar": false, "nearest_neighbours_Å": {"Si–N": 1.75, "Cd–N": 2.28}, "neighbours": {"Cd": "4 N at 2.28 Å, 4 Cd at 3.15 Å and 4 Si at 3.15 Å [CdN₄ tetrahedron, angles 102 to 127°]", "Si": "4 N at 1.75 Å [SiN₄ tetrahedron]", "N": "2 Si at 1.75 Å (129° apart) and 2 Cd at 2.28 Å"}, "shortest_distances_of_other_pairs_Å": {"Si–Si": 3.15}, "lowest_mixture_of_other_formulas": [{"formula": "Si3N4", "space_group": "P6_3/m", "share_of_atoms": 0.583, "formation_energy_eV_per_atom": -1.283, "structure_is_from": "the Materials Project"}, {"formula": "Cd", "share_of_atoms": 0.25}, {"formula": "N2", "space_group": "Pa-3", "share_of_atoms": 0.167, "formation_energy_eV_per_atom": -0.016, "structure_is_from": "the Materials Project"}], "energy_above_that_mixture_meV_per_atom": 23}, "notes_on_the_results": {"notes": ["Through its 4 N, Cd shares corners with 4 Cd (Cd–N–Cd 87°) and 8 Si. Through its 4 N, Si shares corners with 8 Cd and 4 Si (Si–N–Si 129°).", "Another structure of this formula, one from the Materials Project in space group Pna2_1, lies 6 meV per atom below the crystal. That structure has a formation energy of −0.734 eV per atom and 11.9 Å³ per atom, and is listed with 16 atoms in its primitive cell. On its own mesh of k-points, that structure's gap is 2.0 eV in r²SCAN.", "No moments survive from a start with parallel spins.", "The band gap is indirect, from a point near k = (0.32, 0, 1) to Γ. The least direct gap lies at Γ. Here k is in the reciprocal axes of the conventional cell."]}, "run_times": {"relaxation_and_ground_state": ["The learned potential PET-MAD, first guess at the structure, which DFT may not use (8 atoms): 17 s on 4 vCPUs (AMD EPYC).", "r²SCAN single point, 2 runs (8 atoms): 7 s (432 k-points) and 10 s (5×5×5 k-mesh, spin-polarised) on 4 vCPUs (AMD EPYC).", "r²SCAN relaxation (8 atoms, 5×5×5 k-mesh, 5 steps): 7 s on 4 vCPUs (AMD EPYC).", "r²SCAN single point with band energies, 3 runs (8 atoms, 5×5×5 k-mesh): from 5 s (bands at 20 k-points) to 10 s (bands at 71 k-points) on 4 vCPUs (AMD EPYC), summing to 22 s.", "Together these used 4.2 vCPU-minutes."]}}